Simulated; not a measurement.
{"formula": "ZnMn3Nb2O9", "space_group": "P3c1", "property": "magnetic ordering temperature, exchange couplings and magnons", "method": {"name": "r²SCAN linear response, with a classical Monte Carlo", "program": "The DFT code and UppASD 6.0.2"}, "notes": ["The spins are turned slightly, with all the electrons free to relax, and the energy is mapped on E = −Σ J e·e over pairs of unit vectors, so a positive J favours parallel spins.", "In a ferrimagnet the Curie–Weiss temperature describes only the susceptibility far above the transition, and says little about the transition itself.", "The response leaves out the U with which the crystal was relaxed.", "The Curie–Weiss temperature is much rougher than an ordering temperature, and can have the wrong sign where couplings compete.", "A coupling's neighbours are the number of such pairs that an atom of its first site has, on average.", "With the same couplings, quantum spins S would have mean-field and Curie–Weiss temperatures (S + 1)/S times as large as these classical ones.", "An element's sites are numbered as they come in the structure.", "The remaining notes are on the crystal's structure and ground state.", "In our tests on oxides of divalent Mn or Ni, the gap in r²SCAN with a U was mostly too narrow, by up to 1.8 eV.", "r²SCAN+U can choose the wrong magnetic order, or give one to a crystal that really has none."], "values": {"curie_temperature_K": 78, "mean_field_temperature_K": 167, "curie_weiss_temperature_K": -198, "model_keeps_the_order": true, "magnon_bandwidth_meV": 24, "spin_wave_stiffness_meV_Å2": 57, "exchange_stiffness_pJ_per_m": 0.66, "mean_spins_with_what_they_induce_μB": {"Mn1": 4.95, "Mn2": 4.97, "Mn3": 4.98}, "chief_couplings": [{"pair": "Mn1–Mn2", "distance_Å": 3.08, "neighbours": 3, "spins": "opposed", "J_meV": -14.9}, {"pair": "Mn2–Mn3", "distance_Å": 3.11, "neighbours": 1, "spins": "parallel", "J_meV": -5.3}, {"pair": "Mn2–Mn3", "distance_Å": 4.06, "neighbours": 1, "spins": "parallel", "J_meV": -0.47}, {"pair": "Mn1–Mn3", "distance_Å": 4.03, "neighbours": 3, "spins": "opposed", "J_meV": -5.2}, {"pair": "Mn1–Mn3", "distance_Å": 5.46, "neighbours": 3, "spins": "opposed", "J_meV": -0.9}, {"pair": "Mn1–Mn1", "distance_Å": 5.28, "neighbours": 6, "spins": "parallel", "J_meV": -0.6}, {"pair": "Mn2–Mn2", "distance_Å": 5.28, "neighbours": 6, "spins": "parallel", "J_meV": -0.7}]}, "structure": {"cell": {"a": 5.281, "c": 14.339}, "sites": [["Zn", "2a", 0, 0, 0], ["Mn", "2a", 0, 0, 0.2178], ["Mn", "2b", "1/3", "2/3", 0.1849], ["Mn", "2b", "1/3", "2/3", 0.4019], ["Nb", "2c", "2/3", "1/3", 0.0611], ["Nb", "2c", "2/3", "1/3", 0.3452], ["O", "6d", 0.0035, 0.3605, 0.289], ["O", "6d", 0.329, 0.0225, 0.6167], ["O", "6d", 0.3786, 0.0575, 0.9533]], "relaxed_in": "r²SCAN+U (U = 1.7 eV on Mn)", "starting_structure": "a calculated one from the Materials Project"}, "ground_state": {"method": "r²SCAN+U", "program": "dft", "energy_above_hull_meV_per_atom": 11, "magnetic_order": "ferrimagnetic"}, "notes_on_the_results": {"notes": ["In this calculation it is an insulator.", "All of one atom's couplings add up to: Mn1 +60.9, Mn2 +33.4, Mn3 +11.8 meV. In such a sum each counts as positive where it favours this order. The model fades them out between 7 and 14 Å, and each sum is of the faded ones, though the chief couplings are given whole. In the model, parallel spins lie 43 meV per spin above this order, with the structure held.", "In the model this order is stable against every small turn, so no spiral, canting or other order lies lower.", "The magnons are from linear spin-wave theory without anisotropy. Their stiffness is the geometric mean of three principal values that run from 20 to 97 meV Å².", "The response is on a k-mesh of 72 points, with a smearing of 0.05 eV.", "For Cr, Mn, Fe and Ni, r²SCAN's couplings are usually too strong (judging by Alaei et al., arXiv:2504.15764). Classical spins order too low, which partly hides that in the temperature."]}, "run_times": {"this_property": ["r²SCAN single point (30 atoms, 50 k-points, spin-polarised, light settings): 23 s on 4 vCPUs (AMD EPYC).", "r²SCAN single point with exchange couplings (30 atoms, 72 k-points, spin-polarised): 11 min on 16 vCPUs (Intel Xeon).", "UppASD, classical Heisenberg Monte Carlo temperature scan with the model's ground state and spin waves (6 spins and 584 couplings per cell, supercells of some thousands of spins): 4.9 min on 2 vCPUs (AMD EPYC).", "Together these used 3.0 vCPU-hours."]}}